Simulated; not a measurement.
{"formula": "CaZnF4", "space_group": "Cmc2_1", "property": "elastic stiffness", "method": {"name": "r²SCAN, from the stresses under strains of about 1% with the atoms relaxed, at 0 K", "program": "dft", "known_error": "In our tests of r²SCAN on semiconductors and insulators without moments, the bulk modulus was typically 6% from the measured one (167 crystals), and the shear modulus 4%, mostly too high (57)."}, "notes": ["The constants are the independent ones, in Voigt's notation, with x along a and y in the plane of a and b.", "The first three moduli are a polycrystal's, as Hill's means of Reuss's and Voigt's bounds, and they give the sound speeds and the Debye temperature. The hydrostatic bulk modulus is a single crystal's, in the limit of zero pressure. The minimum conductivity is Cahill's estimate of what vibrations alone would carry in the same solid fully disordered, at high temperature, and isn't the crystal's.", "An elastically stable crystal can still have unstable vibrations.", "The remaining notes are on the crystal's structure and ground state.", "The gap of a halide in r²SCAN is typically 25 to 35% too narrow, by our tests."], "structure": {"cell": {"a": 3.881, "b": 14.765, "c": 5.358}, "sites": [["Ca", "4a", 0, 0.1755, 0], ["Zn", "4a", 0, 0.4172, 0.0588], ["F", "4a", 0, 0.0991, 0.6038], ["F", "4a", 0, 0.2931, 0.2745], ["F", "4a", 0, 0.3305, 0.771], ["F", "4a", 0, 0.4602, 0.4254]], "relaxed_in": "r²SCAN", "starting_structure": "a calculated one from the Alexandria database"}, "values": {"bulk_modulus_GPa": 74.9, "shear_modulus_GPa": 24.3, "young_modulus_GPa": 65.9, "poisson_ratio": 0.35, "elastically_stable": true, "elastic_constants_GPa": {"C11": 165, "C12": 51.8, "C13": 64.2, "C22": 92.4, "C23": 52.2, "C33": 104, "C44": 28.5, "C55": 35.5, "C66": 9.6}, "density_g_per_cm3": 3.93, "hydrostatic_bulk_modulus_GPa": 72.4, "bulk_modulus_bounds_GPa": [72.4, 77.5], "shear_modulus_bounds_GPa": [21.1, 27.6], "universal_anisotropy_index": 1.6, "bulk_over_shear_modulus": 3.08, "young_moduli_along_x_y_z_GPa": [119, 63.1, 65.6], "linear_compressibilities_along_x_y_z_per_TPa": [1.98, 6.94, 4.91], "longitudinal_sound_speed_km_per_s": 5.23, "transverse_sound_speed_km_per_s": 2.49, "mean_sound_speed_km_per_s": 2.8, "debye_temperature_K": 356, "minimum_lattice_thermal_conductivity_W_per_m_K": 1.0}, "ground_state": {"method": "r²SCAN", "program": "dft", "energy_above_hull_meV_per_atom": 64, "magnetic_order": "none"}, "notes_on_the_results": {"notes": ["The remaining notes are on the crystal's structure and ground state.", "Another structure of this formula, a measured one (COD 1529060) in space group I4_1/a, lies 52 meV per atom below the crystal."]}, "run_times": {"this_property": ["r²SCAN relaxation in a fixed cell for the elastic constants, 7 runs (12 atoms, 144 k-points): from 9 s (2 steps) to 27 s (5 steps) on 16 vCPUs (Intel Xeon), summing to 2.2 min."]}}